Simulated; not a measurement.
{"formula": "Sr3Zn2Sn2", "space_group": "Immm", "property": "relaxed structure and formation energy", "method": {"name": "r²SCAN", "program": "dft", "known_error": "On alloys and other crystals with few anions or none in our tests, it missed measured formation enthalpies by 0.05 eV per atom and volumes by 1.5% on average. Its competing phases and elements may have used any of our builds. Put on one zero, their energies agreed within 0.13 meV per atom in nine of ten, but about one magnetic run in fifty ended in another state."}, "notes": ["A learned potential took the relaxation's first steps, and DFT finished it. No distortion of lower symmetry was looked for, except any that an order of spins or orbitals brings, so the crystal may be unstable against one.", "The values with spin–orbit coupling rest on a further run, with no atom moved. All the others leave it out.", "The hull is built from a list of measured and predicted phases of these elements, in the same method. Most of those were relaxed by a learned potential and then loosely by DFT, which in a few left the potential's cell as it was.", "The states at the Fermi level are averaged over about 0.1 eV.", "A label such as Sr1 counts that element's sites, in the structure's order.", "The formation energy is relative to fcc Sr (ferromagnetic in r²SCAN, unlike the real metal; the moments lower that metal by about 8 meV per Sr atom), hcp Zn and grey Sn.", "Our list of phases has no other structure of this formula, so none was compared.", "r²SCAN puts grey tin, the reference for Sn, about 0.1 eV per atom too far below white tin, the metal (against the real difference in Mehl et al., arXiv:2010.07168). So a metal's formation energy can be about 0.1 eV too high for each Sn atom, as our fit to measured intermetallics also finds, with a wide scatter. That changes its energy above the hull only where elemental Sn is a competing phase."], "structure": {"cell": {"a": 4.598, "b": 4.888, "c": 19.307}, "sites": [["Sr", "2a", 0, 0, 0], ["Sr", "4j", 0.5, 0, 0.1816], ["Zn", "4i", 0, 0, 0.4361], ["Sn", "4j", 0.5, 0, 0.3638]], "relaxed_in": "r²SCAN", "before_relaxation": {"source": "a calculated one from the Alexandria database", "space_group": "Immm", "cell": {"a": 4.637, "b": 4.888, "c": 19.439}, "sites": [["Sr", "2a", 0, 0, 0], ["Sr", "4j", 0.5, 0, 0.182], ["Zn", "4i", 0, 0, 0.4358], ["Sn", "4j", 0.5, 0, 0.3629]]}}, "values": {"formation_energy_eV_per_atom": -0.6, "energy_above_hull_meV_per_atom": 15, "cohesive_energy_eV_per_atom": 2.72, "band_gap_eV": 0.0, "states_at_fermi_level_per_eV_per_atom": 0.38, "unenhanced_sommerfeld_coefficient_mJ_per_K2_per_mol_of_atoms": 0.89, "density_g_per_cm3": 4.83, "volume_Å3_per_atom": 31.0, "magnetic_order": "none", "formation_energy_with_spin_orbit_eV_per_atom": -0.602, "band_gap_with_spin_orbit_eV": 0.0, "states_at_fermi_level_with_spin_orbit_per_eV_per_atom": 0.38, "dimensions_of_bonding": 3, "is_polar": false, "nearest_neighbours_Å": {"Zn–Zn": 2.47, "Zn–Sn": 2.69, "Sr–Zn": 3.34}, "neighbours": {"Sr1": "8 Zn at 3.57 Å, 4 Sn at 3.59 Å and 4 Sr at 4.19 Å", "Sr2": "2 Zn at 3.34 Å, 5 Sn (4 at 3.47 and 1 at 3.52 Å) and 6 Sr (2 at 4.19 and 4 at 4.27 Å)", "Zn": "1 Zn at 2.47 Å, 2 Sn at 2.69 Å and 6 Sr (2 at 3.34 and 4 at 3.57 Å)", "Sn": "2 Zn at 2.69 Å (117° apart) and 7 Sr (4 at 3.47, 1 at 3.52 and 2 at 3.59 Å)"}, "lowest_mixture_of_other_formulas": [{"formula": "SrZnSn", "space_group": "P6_3/mmc", "share_of_atoms": 0.5, "formation_energy_eV_per_atom": -0.62, "structure_is_from": "the Materials Project"}, {"formula": "Sr2Sn", "space_group": "Pnma", "share_of_atoms": 0.357, "formation_energy_eV_per_atom": -0.753, "structure_is_from": "the Materials Project"}, {"formula": "SrZn5", "space_group": "Pnma", "share_of_atoms": 0.143, "formation_energy_eV_per_atom": -0.26, "structure_is_from": "the Materials Project"}], "energy_above_that_mixture_meV_per_atom": 15}, "notes_on_the_results": {"notes": ["The relaxed crystal is itself among the listed phases, one from Alexandria.", "No moments survive from a start with parallel spins."]}, "run_times": {"relaxation_and_ground_state": ["The learned potential PET-MAD, first guess at the structure, which DFT may not use (7 atoms): 14 s on 4 vCPUs (AMD EPYC).", "r²SCAN single point, 4 runs (7 atoms): from 11 s (160 k-points, light settings) to 22 s (480 k-points) on 4 vCPUs, summing to 64 s.", "r²SCAN relaxation (7 atoms, 240 k-points, 6 steps): 9 s on 16 vCPUs (AMD EPYC).", "r²SCAN single point with band energies (7 atoms, 200 k-points, bands at 220 k-points): 7 s on 16 vCPUs (AMD EPYC).", "r²SCAN single point with density of states (7 atoms, 144 k-points, 1,152-point k-mesh for the density of states): 10 s on 16 vCPUs (AMD EPYC).", "r²SCAN+SOC single point with density of states (7 atoms, 144 k-points, 1,152-point k-mesh for the density of states): 27 s on 16 vCPUs (AMD EPYC).", "Together these used 19 vCPU-minutes."]}}